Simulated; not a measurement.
{"material": "amorphous Zn₆₃In₃₇ oxide", "family": "amorphous oxide semiconductors", "design": {"base": "In", "second": "Zn", "second_percent": 63, "third": null, "third_percent": 0, "fourth": null, "fourth_percent": 0}, "nominal_atomic_percent": {"In": 16.93, "O": 54.23, "Zn": 28.83}, "method": "The learned potential PET-MAD-S 1.6 cooled 6 melts of about 99 atoms (starting temperature 2900 to 3300 K) at 65 to 73 K/ps, with its pressure corrected to DFT's, to 45% of their starting temperature, and then to 300 K in a few ps. r²SCAN+rVV10 then relaxed each glass's atoms and volume at 0 K. Springs kept the hot anions from pairing. So fast a quench leaves more disorder than a real glass has, and the composition may really crystallise or unmix. VASP then calculated the cells in r²SCAN+rVV10 at one k-point, without spin. A cell counts as relaxed if no force is over 0.15 eV/Å. A learned potential proposes how the ions follow a strain or a field, and directions in which it slides are pinned. That can leave one cell's modulus a fifth too high. The moduli are Voigt's averages, an upper bound. Neighbours are counted within 1.32 times the cation's usual distance to its three nearest anions, and their means are over the cations. The mean bond length averages each kind of bond's median. The formation energy is from the elements' crystals and molecules, whose runs had their own cutoff and k-meshes, with no correction. The electrons' responses are plain r²SCAN's. ε∞ is from our DFT code, by perturbation theory on a 3×3×3 mesh, with the cells as VASP had relaxed them. The ions' part of κ is VASP's, with Born charges from a finite field at one k-point. The spectrum is VASP's, of independent electrons on a 3×3×3 mesh, with the empty bands raised by HSE06's shift. Tauc's line is fitted where α is 30,000 to 200,000 per cm, and no gap is given where it ends well below the cells' lowest transitions. The index is at 633 nm, from our DFT code's ε∞, with that spectrum's dispersion.", "check_against_measurements": {"summary": "Against measurements on dense films and bulk glasses of oxides and oxynitrides, this method's mean error, and its root-mean-square error in a change, were: density 1% low and 5% (45 cases); Young's modulus 18% low and 21% (29 cases); index 1% high and 3% (34 cases); dielectric constant κ 3% low and 37% (76 cases); Tauc gap 13% low and 23% (31 cases, and 1 with no value). Over amorphous materials of all sorts, they were 1% high and 2% for 50 bond lengths, and 1% high and 13% for 53 coordination numbers. No formation energy or thermal conductivity was compared. Those cases had ε∞ from VASP's finite field at one k-point, so the index and κ with our DFT code's ε∞ haven't been compared with measurements.", "properties": {"density": {"bar": "met", "least_change_taken_as_resolved": "12%"}, "Young's modulus": {"bar": "missed, with an error in a change of 21% (23% among films), against a bar of 11% and 64% for predicting no change", "least_change_taken_as_resolved": "26%"}, "refractive index": {"bar": "missed, with an error in a change of 4.1% among films, against a bar of 3.5% and 19% for predicting no change", "least_change_taken_as_resolved": "7%"}, "dielectric constant κ": {"bar": "missed, with an error in a change of 37% (45% among films), against a bar of 15% and 90% for predicting no change", "least_change_taken_as_resolved": "57%"}, "mean bond length": {"bar": "missed, with an error in a change of 2.7% among films, against a bar of 2% and 22% for predicting no change", "least_change_taken_as_resolved": "4%"}, "mean coordination number": {"bar": "missed, with an error in a change of 13% (15% among films), against a bar of 10% and 69% for predicting no change", "least_change_taken_as_resolved": "17%"}}}, "density_g_per_cm3": {"mean": 6.089, "standard_error": 0.05, "cells": 6}, "youngs_modulus_gpa": {"mean": 97.641, "standard_error": 2.839, "cells": 6}, "refractive_index": {"mean": 2.229, "standard_error": 0.018, "cells": 4}, "static_dielectric_constant": {"mean": 13.589, "standard_error": 0.459, "cells": 4}, "mean_coordination": {"mean": 4.576, "standard_error": 0.046, "cells": 6}, "mean_bond_length_angstrom": {"mean": 2.054, "standard_error": 0.005, "cells": 6}, "formation_energy_ev_per_atom": {"mean": -1.619, "standard_error": 0.007, "cells": 6}, "reuss_lower_bound_on_youngs_modulus_gpa": 93.9, "neighbours": {"In": {"O": {"number": 5.28, "median_distance_angstrom": 2.142}}, "O": {"In": {"number": 1.645, "median_distance_angstrom": 2.142}, "Zn": {"number": 2.218, "median_distance_angstrom": 1.988}}, "Zn": {"O": {"number": 4.164, "median_distance_angstrom": 1.988}}}, "notes_on_the_results": {"remarks": ["HSE06's highest filled and lowest empty levels at Γ, which may be a defect's, lie 1.78, 2.20, 2.19, 2.10 eV apart in the cells. It puts the six levels on each side of the gap 1.20 eV further apart, on average, than r²SCAN does.", "No Tauc gap is given, since the fitted line ends below the cells' lowest transitions.", "The cells' own indices are 2.283, 2.213, 2.201, 2.222, and those cells' mean density is 6.029 g/cm³.", "These cells' mean spectrum absorbs at the index's wavelength (α is about 5,000 cm⁻¹), so that figure is the real part."]}, "run_times": ["melt and quench on the learned potential PET-MAD-S 1.6, 3 runs (96 to 103 atoms): 2,442 to 2,685 s each on 16 vCPUs (AMD EPYC, Intel Xeon).", "r²SCAN response to a field in our DFT code, 4 runs (96 to 103 atoms): 27 to 35 s each on one H100."]}